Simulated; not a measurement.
{"formula": "La3Fe2Cu2Si4", "space_group": "Immm", "property": "altermagnetism and spin splitting", "method": {"name": "r²SCAN", "program": "dft", "known_error": "Its classing of a given order agreed with a second analysis for all 137 antiferromagnets in our tests, so it is as sure as the calculated order and structure."}, "notes": ["In the calculated order, spins are opposed in half of the Fe–Fe pairs at 2.98 Å and in all at 4.17 Å. The real crystal's pattern can be another.", "The remaining notes are on the crystal's structure and ground state.", "r²SCAN puts the magnetic metals Cr, Fe and Co too low in energy beside many of their compounds, so one that has been made can seem unstable, most of all where that element is among its competing phases.", "r²SCAN can give a metal moments that are too large, or that the real one lacks, and can choose the wrong order."], "caution": "The crystal's structure or ground state is in some doubt; see the notes after the results.", "structure": {"cell": {"a": 4.172, "b": 4.264, "c": 24.002}, "sites": [["La", "2a", 0, 0, 0], ["La", "4j", 0.5, 0, 0.1501], ["Fe", "4i", 0, 0, 0.2486], ["Cu", "4j", 0.5, 0, 0.4026], ["Si", "4i", 0, 0, 0.4494], ["Si", "4j", 0.5, 0, 0.3008]], "relaxed_in": "r²SCAN", "starting_structure": "a calculated one from the Open Quantum Materials Database"}, "values": {"is_altermagnet": false, "largest_spin_moment_within_a_sphere_μB": 2.55}, "ground_state": {"method": "r²SCAN", "program": "dft", "energy_above_hull_meV_per_atom": 49, "magnetic_order": "antiferromagnetic"}, "notes_on_the_results": {"notes": ["It isn't an altermagnet, since a translation takes one spin's atoms to the other's, which makes the two spins' bands the same at every k-point. None of the orders that were searched is one.", "The remaining notes are on the crystal's structure and ground state.", "In its magnetic order, a distortion strains the crystal by up to 0.6%, which is averaged out in the structure that is given."]}}